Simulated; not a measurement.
{"formula": "CuV2O6", "space_group": "C2/m", "property": "electronic permittivity and Born charges", "method": {"name": "HSE06 perturbation theory, with the ions held, on the structure from r²SCAN, in its magnetic order", "program": "dft", "known_error": "In our tests of HSE06 on 15 magnetic insulators, beside four in which it gave no value or didn't finish, the electronic permittivity was typically 6% from the measured one, and no crystal's mean error was much over 10%, except in two compounds of Eu, whose values were 20 and 51% too high."}, "notes": ["The indices and the reflectance, at normal incidence, hold well below the gap and above the vibrations, and the polarisability is by Clausius and Mossotti's relation. A single permittivity is a mean over directions, and the single index and the reflectance follow from the mean electronic permittivity. The principal indices are listed lowest first, and the birefringence is their spread.", "Tensors have x along a and y in the plane of a and b, and a Born tensor is that of the atom at its site's listed position, with a row for each direction of the field. An element's sites are numbered in the structure's order.", "The structure's stability wasn't tested in HSE06.", "The remaining notes are on the crystal's structure and ground state.", "r²SCAN can choose the wrong magnetic order, or give one to a crystal that really has none."], "caution": "Some of these results are doubtful; see the notes after them.", "values": {"electronic_permittivity": 5.14, "refractive_index": 2.27, "principal_refractive_indices": [2.151, 2.303, 2.341], "birefringence": 0.19, "reflectance_below_the_gap": 0.15, "electronic_polarisability_Å3_per_formula_unit": 13.7, "electronic_permittivity_tensor": [[5.43, 0, -0.21], [0, 5.3, 0], [-0.21, 0, 4.68]], "born_charges_e": [{"site": "Cu", "mean": 2.63, "tensor": [[3.09, 0, -1.06], [0, 2.07, 0], [0.26, 0, 2.72]]}, {"site": "V", "mean": 5.16, "tensor": [[5.26, 0, 0.58], [0, 6.25, 0], [-0.46, 0, 3.98]]}, {"site": "O1", "mean": -2.0, "tensor": [[-3.7, 0, 0.85], [0, -0.87, 0], [0.83, 0, -1.42]]}, {"site": "O2", "mean": -2.69, "tensor": [[-1.24, 0, 0.52], [0, -5.23, 0], [0.79, 0, -1.61]]}, {"site": "O3", "mean": -1.79, "tensor": [[-1.87, 0, -1.43], [0, -1.18, 0], [-1.29, 0, -2.32]]}]}, "structure": {"cell": {"a": 9.197, "b": 3.502, "c": 6.507, "beta": 109.03}, "sites": [["Cu", "2a", 0, 0, 0], ["V", "4i", 0.1985, 0, 0.6646], ["O", "4i", 0.0371, 0, 0.7337], ["O", "4i", 0.3034, 0, 0.4279], ["O", "4i", 0.3464, 0, 0.8919]], "relaxed_in": "r²SCAN", "starting_structure": "a calculated one from the Alexandria database"}, "ground_state": {"method": "r²SCAN", "program": "dft", "energy_above_hull_meV_per_atom": 8, "magnetic_order": "antiferromagnetic"}, "notes_on_the_results": {"notes": ["Where the gap without exact exchange is narrow or closed, as it is here, HSE06's electronic permittivity can be far off.", "The remaining notes are on the crystal's structure and ground state.", "The crystal lies 8 meV per atom above another structure of this formula, one from the Materials Project in space group P-1.", "Without a U, the gap in r²SCAN of a compound with moments on an open d shell can be several times too narrow."]}, "run_times": {"this_property": ["HSE06 single point (18 atoms, 36 k-points, spin-polarised): 32 s on 16 vCPUs (Intel Xeon).", "HSE06 DFPT permittivity and Born charges with their ground state (18 atoms, 36 k-points, further k-points of its own for the field's response, spin-polarised): 7.7 min on 32 vCPUs (Intel Xeon).", "Together these used 4.2 vCPU-hours."]}}